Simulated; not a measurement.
{"formula": "La4MnSi3O13", "space_group": "P6_3", "property": "effective masses", "method": {"name": "r²SCAN+U without spin–orbit coupling or phonons, as the bare bands' conductivity masses, averaged over each edge's carriers at 300 K", "program": "The DFT code and BoltzTraP2 26.3.1"}, "notes": ["A carrier's mass is the harmonic mean over directions.", "The distance to the next band is the least at one k-point, among the states within 0.1 eV of the edge.", "A density-of-states mass is that of one band with both spins which would hold as many carriers.", "The moments are held in their order, which a real crystal may have lost at 300 K. Another order, even of nearly the same energy, can halve or double a heavy mass.", "These masses can depend strongly on the U, and with the same U two codes differed by a quarter in one of our tests. Real carriers in such a crystal may hop as small polarons, which are left out.", "The remaining notes are on the crystal's structure and ground state.", "In our tests on oxides of divalent Mn or Ni, the gap in r²SCAN with a U was mostly too narrow, by up to 1.8 eV.", "r²SCAN+U can choose the wrong magnetic order, or give one to a crystal that really has none."], "caution": "Some of these results are doubtful; see the notes after them.", "values": {"electron_mass_mₑ": 0.78, "electron_masses_by_direction_mₑ": {"in the ab plane": 0.8, "along c": 0.74}, "electron_density_of_states_mass_mₑ": 0.46, "effective_density_of_conduction_states_at_300_K_per_cm3": 7.9e+18, "conduction_bottom_at": "Γ", "distance_to_the_next_conduction_band_of_its_spin_eV": 0.36, "distance_to_the_conduction_bottom_of_the_other_spin_eV": 0.11, "hole_mass_mₑ": 26, "hole_masses_by_direction_mₑ": {"in the ab plane": 34, "along c": 17}, "hole_density_of_states_mass_mₑ": 14, "effective_density_of_valence_states_at_300_K_per_cm3": 1.3e+21, "valence_top_at": "M", "distance_to_the_next_valence_band_of_its_spin_eV": 0.0, "distance_to_the_valence_top_of_the_other_spin_eV": 0.65}, "structure": {"cell": {"a": 9.596, "c": 7.036}, "sites": [["La", "2b", "1/3", "2/3", 0], ["La", "6c", 0.0159, 0.2444, 0.2539], ["Mn", "2b", "1/3", "2/3", 0.4968], ["Si", "6c", 0.0291, 0.4046, 0.7565], ["O", "2a", 0, 0, 0.3213], ["O", "6c", 0.0541, 0.2971, 0.594], ["O", "6c", 0.1099, 0.3769, 0.9472], ["O", "6c", 0.1318, 0.597, 0.7152], ["O", "6c", 0.163, 0.6661, 0.2797]], "relaxed_in": "r²SCAN+U (U = 1.7 eV on Mn)", "starting_structure": "a guess, made by putting other elements into another crystal's structure, and relaxing or resizing it with learned potentials"}, "ground_state": {"method": "r²SCAN+U", "program": "dft", "energy_above_hull_meV_per_atom": 0, "magnetic_order": "ferromagnetic", "kind_of_order_is_decided_in_this_method": false}, "notes_on_the_results": {"notes": ["The remaining notes are on the crystal's structure and ground state.", "The magnetic order is undecided, since the lowest states are too close to rank with confidence.", "The gap depends on the order: in r²SCAN+U and on the same k-points, another state, with opposed spins and no net moment, has a gap that is 0.08 eV wider."], "on_the_method": {"known_error": "We have no test on magnets or on bands as narrow as its holes', whose masses depend strongly on the functional and the U, and whose real carriers often hop as small polarons."}}, "run_times": {"this_property": ["r²SCAN+U single point with band energies, 8 runs (42 atoms, 96 k-points, spin-polarised): from 32 s (bands at 1 k-point) to 5.2 min (bands at 160 k-points) on 16 vCPUs (AMD EPYC), summing to 25 min.", "BoltzTraP2, band interpolation and Boltzmann transport (42 atoms, 15 bands, 127 irreducible k-points): 5 s on 4 vCPUs (AMD EPYC).", "Together these used 6.8 vCPU-hours."]}}